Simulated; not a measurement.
{"formula": "Tl2Pb2US6", "space_group": "C2/m", "property": "effective masses", "method": {"name": "r²SCAN+rVV10 without spin–orbit coupling or phonons, as the bare bands' conductivity masses, averaged over each edge's carriers at 300 K", "program": "The DFT code and BoltzTraP2 26.3.1"}, "notes": ["A carrier's mass is the harmonic mean over directions.", "The distance to the next band is the least at one k-point, among the states within 0.1 eV of the edge.", "A density-of-states mass gives the effective density of states at 300 K, and can lie under the conductivity mass where a band isn't parabolic.", "Values are capped at 50 mₑ. A heavier mass is only rough, and the interpolation's noise can make it far too light.", "In reality an actinide's 5f bands are much changed by spin–orbit coupling and by correlation, which are left out, so the figures for any edge that is made of them are only a rough guide.", "Coordinates of k are in the reciprocal axes of the conventional cell.", "The remaining notes are on the crystal's structure and ground state.", "Without spin–orbit coupling, the gap in r²SCAN+rVV10 of a compound of Pb, Bi or Po can be far wider than the real one, as it is in PbTe and Bi₂Te₃.", "With spin–orbit coupling a gap in r²SCAN+rVV10 is usually too narrow, so it needn't be nearer the real one than the gap without."], "caution": "Some of these results are doubtful; see the notes after them.", "values": {"electron_mass_mₑ": "over 50", "electron_masses_by_direction_mₑ": {"along a": "over 50", "along b": "over 50", "normal to the ab plane": "over 50"}, "electron_density_of_states_mass_mₑ": 34, "effective_density_of_conduction_states_at_300_K_per_cm3": 5e+21, "conduction_bottom_at": "zone-boundary point k = (0.5, 0.5, 0)", "distance_to_the_next_conduction_band_eV": 0.26, "hole_mass_mₑ": 1.6, "hole_masses_by_direction_mₑ": {"along b": 0.82, "at 11° from [10−1]": 1.8, "at 9° from [101]": 6.1}, "hole_density_of_states_mass_mₑ": 6.7, "effective_density_of_valence_states_at_300_K_per_cm3": 4.4e+20, "valence_top_at": "Γ", "distance_to_the_next_valence_band_eV": 0.05}, "structure": {"cell": {"a": 7.238, "b": 12.274, "c": 7.566, "beta": 109.08}, "sites": [["Tl", "4g", 0, 0.1745, 0], ["Pb", "4h", 0, 0.332, 0.5], ["U", "2c", 0, 0, 0.5], ["S", "4i", 0.2135, 0, 0.2878], ["S", "8j", 0.2175, 0.1483, 0.7036]], "relaxed_in": "r²SCAN+rVV10", "starting_structure": "a calculated one from the Alexandria database"}, "ground_state": {"method": "r²SCAN+rVV10", "program": "dft", "energy_above_hull_meV_per_atom": 47, "magnetic_order": "none"}, "notes_on_the_results": {"notes": ["The conduction band comes within 0.02 eV of its bottom at Γ too.", "Electrons, whose edge lies at the zone-boundary point k = (0.5, 0.5, 0): 550 mₑ along a, 680 along b and 1600 normal to the ab plane, with a harmonic mean of 770. Their band comes within 0.02 eV of that edge at Γ, where the gap counts as direct. Their density-of-states mass, with all bands and valleys, is 34.0 mₑ. At the edge's own wavevector, the next band lies 0.27 eV higher. Among the states within 0.1 eV of the edge, that vertical distance falls to about 0.26 eV.", "HSE06 puts a band edge in another valley, so the masses may differ from these.", "With spin–orbit coupling the valence top is at the zone-boundary point k = (0.5, 0.5, −0.5), so the holes' masses may differ from these."], "on_the_method": {"known_error": "We have no test on bands as narrow as its electrons', whose masses depend strongly on the functional, and whose real carriers often hop as small polarons."}}, "run_times": {"this_property": ["r²SCAN+rVV10 single point with band energies, 6 runs (11 atoms, 30 k-points): from 10 s (bands at 275 k-points) to 22 s (bands at 320 k-points) on 16 vCPUs, summing to 85 s.", "BoltzTraP2, band interpolation and Boltzmann transport (11 atoms, 8 bands, 635 irreducible k-points): 45 s on 4 vCPUs (AMD EPYC).", "Together these used 26 vCPU-minutes."]}}